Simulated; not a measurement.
{"formula": "SrCoF6", "space_group": "R-3", "property": "magnetic ground state among collinear orders", "method": {"name": "r²SCAN+U (U = 2.3 eV on Co)", "program": "dft", "known_error": "On oxides and halides with a U in our tests, it told rightly whether a magnet has a net moment or is an antiferromagnet in 158 of 184, missed measured ordered moments by 0.3 μB on average, and gave an order to 10 of 11 that really have none. Its competing phases and elements may have used any of our builds. Put on one zero, their energies agreed within 0.13 meV per atom in nine of ten, but about one magnetic run in fifty ended in another state."}, "notes": ["The moments are spins alone, and a site's is that within a sphere whose radius is about 0.4 of its atom's shortest bond.", "In our tests on five chlorides and bromides, the gap in r²SCAN with a U was up to 1.5 eV too narrow. We have tested no fluoride, whose gap may be several eV too narrow."], "caution": "Some of these results are doubtful; see the notes after them.", "structure": {"cell": {"a": 5.166, "c": 14.229}, "sites": [["Sr", "3a", 0, 0, 0], ["Co", "3b", 0, 0, 0.5], ["F", "18f", -0.0524, 0.2522, 0.5722]], "relaxed_in": "r²SCAN+U (U = 2.3 eV on Co)", "starting_structure": "a guess, made by putting other elements into a structure that a learned potential had relaxed, and scaling its cell"}, "values": {"magnetic_order": "ferromagnetic", "kind_of_order_is_decided_in_this_method": false, "net_moment_μB_per_formula_unit": 1.0, "magnetisation_T": 0.11, "site_moments_μB": {"Co": 0.9}, "list_of_orders": [{"order": "spins opposed in 2/3 of the Co–Co pairs at 5.17 Å and 1/3 at 5.60 Å", "energy_meV_per_magnetic_atom": -0.1}, {"order": "spins opposed in 2/3 of the Co–Co pairs at 5.17 Å and 2/3 at 5.60 Å", "energy_meV_per_magnetic_atom": -0.1}, {"order": "parallel spins", "energy_meV_per_magnetic_atom": 0}, {"order": "spins opposed in none of the Co–Co pairs at 5.17 Å and all at 5.60 Å", "energy_meV_per_magnetic_atom": 0.0}]}, "ground_state": {"method": "r²SCAN+U", "program": "dft", "energy_above_hull_meV_per_atom": 38}, "notes_on_the_results": {"notes": ["By their coarse meshes of k-points, the list's energies can be several meV off.", "The lowest orders that were compared lie within 1 meV per magnetic atom of each other, so in this method the crystal would order only below about 10 K, if at all, unless other pairs of spins couple more strongly.", "The crystal's relaxation moved far from the starting structure.", "The crystal lies 38 meV per atom above another structure of this formula, one built by analogy with a form of SrNiF₆, in space group R-3m.", "The magnetic order is undecided, since the lowest states are too close to rank with confidence. One of them has opposed spins and no net moment, and the values are for another.", "No state is clearly lower than this one, of those found from 13 collinear starts. The list's distances and energies, per Co, are from rougher runs with fewer k-points, on the structure relaxed from parallel spins. With the full k-points, and relaxed only where that promised a gain, the best other state lies 0.1 meV per Co lower. That is so slight that parallel spins are shown by convention. The gap depends on the order: in r²SCAN+U and on the same k-points, another state, with opposed spins and no net moment, has a gap that is 0.15 eV wider. The list leaves out the state without moments, which lies at +834.", "The electrons with a U may settle in several states, and this is the lowest that a search found in this cell. With parallel spins, the high-spin state, with moments of up to 3.4 μB, lies 60 meV per atom higher."]}}